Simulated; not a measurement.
{"material": "amorphous SiO₂/largely crystalline HfO₂ with an oxide layer of 75% Al and 25% Pb", "family": "dipole layers between amorphous silica and largely crystalline hafnia", "design": {"dopant": "Pb", "codopant": "Al", "share": 75}, "added_cations_1e14_per_cm2": {"Al": 5.44, "Pb": 1.81}, "method": "Learned potentials made this structure. NEP89 quenched the two films, and PET-MAD relaxed them, and then, with every mass set to 25 u, melted the middle of the stack at 5000 K, held it at 3200 K for 4.5 ps, cooled it to 1400 K in 9 ps and then to 100 K, and relaxed it. r²SCAN at 500 eV (PAW, Γ point, dipole correction) then relaxed it for up to 12 steps, towards 0.12 eV/Å. Atoms tagged 0 stayed where the potentials put them, and those tagged 2 moved as one body. The undoped stacks' and crystalline oxides' values were calculated beforehand in the DFT code, with the same PAW files. A threshold shift is the vacuum step of a blank, which is the same stack with a layer of HfO₂, less this stack's.", "check_against_measurements": "This method missed its check: for six elements, differences between mean shifts were 0.32 V off, where 0.25 was allowed and predicting no change gives 0.44. That supports a large change's direction, and not its size. The other quantities are unchecked. Measured with Al alone, in other stacks: +40 mV for each 10¹⁴/cm² (Suarez-Segovia et al., IEEE Electron Device Letters), and +0.12 V for 0.56 nm of its oxide (Zheng et al., IEEE Transactions on Electron Devices, 2022). No measured shift was compared for Pb.", "limits": "There is no silicon channel, gate metal or fixed charge, and the layer was put at the interface by hand. The potentials have no explicit long-range electrostatics. PET-MAD's energies favour large dipoles more than r²SCAN's do, so it probably exaggerates differences between layers. The slab's free faces can set its gap. The melt's height is fixed by an assumed volume for each oxide, which the added thickness mostly repeats.", "note": "This is one small glass. Its step scatters from glass to glass by 0.6 to 1.2 V, depending on the layer, so only the mean of many is a prediction. A state's shares are as the DFT code divides it among the atoms, and another division would give other shares.", "zero_of_the_shifts": "The blank only adds HfO₂ to HfO₂, which should shift nothing, yet its vacuum step lies 0.26 ± 0.05 V from that of the stack with no layer, for an unknown cause. So the zero of these shifts is unsure by about that much, and those from the blank were mostly more negative than the measured ones. This layer's mean shift is negative from the blank and positive from the stack with no layer, so the calculation doesn't show which way it moves a threshold.", "threshold_shift_of_all_cells_V": {"mean": -0.208, "standard_error": 0.081, "cells": 128, "mean_from_the_stack_with_no_layer": 0.057}, "r2SCAN": {"vacuum_step_hafnia_less_silica_eV": -1.605, "slab_gap_eV": 4.208, "highest_filled_state_shares": {"O": 0.95, "Si": 0.0, "Hf": 0.02, "Al": 0.03, "Pb": 0.0}, "lowest_empty_state_shares": {"O": 0.39, "Si": 0.0, "Hf": 0.59, "Al": 0.0, "Pb": 0.02}, "threshold_shift_V": 0.607, "largest_force_left_eV_per_angstrom": 0.088, "dopants": {"Al": {"effective_coordination_number": 3.9, "oxygen_bond_angstrom": 1.769, "share_of_its_oxygens_on_Si": 0.32, "share_of_its_oxygens_on_Hf": 0.63}, "Pb": {"effective_coordination_number": 3.94, "oxygen_bond_angstrom": 2.418, "share_of_its_oxygens_on_Si": 0.0, "share_of_its_oxygens_on_Hf": 0.89}}, "Si_O_Si_bridges": 45, "oxygens_on_one_Si": 6, "O_O_bonds": 0}, "structure_from_the_learned_potentials": {"cell_angstrom": [10.5, 10.5, 29.0], "elements": "O O Si Si Si Si O Si O O O Si O O O O O O O O Si Si Si Si O O O O O O O Si O O O O O O Si O Si O O O Si Si Si Si O O Si Si Si O O O Si O O O O O O Si Si Si O O O O O O Hf O O O Hf O Hf O O Hf Hf O Hf O O O O Hf O Hf Hf O O O O O O O O O O O O O O O O Hf O O Hf Hf O Hf O O O O Hf Hf Hf O Hf Hf Hf Hf O O O O O O Hf O O O O Hf Hf O O Hf O Al Al Pb O O O Al Al Al O O O O Al Pb O O O", "tags": "0100001111100111010100100100001000100110110110111110111110110001001100001121112222212221222111221122212121111112122221121212122112112221121121211111111111111111111", "positions_angstrom": [[1.488, 1.186, 7.049], [3.4, 1.613, 9.48], [5.208, 3.607, 6.393], [2.001, 6.512, 8.614], [0.108, 1.765, 7.744], [2.524, 10.424, 6.823], [9.395, 0.432, 13.34], [8.386, 0.49, 12.087], [6.419, 3.172, 12.761], [3.447, 0.229, 13.195], [8.465, 4.655, 11.678], [10.142, 4.735, 8.044], [2.964, 9.984, 8.342], [8.89, 7.341, 10.148], [4.193, 9.988, 10.696], [6.953, 10.469, 12.716], [0.076, 7.246, 5.25], [6.131, 7.956, 12.906], [6.92, 10.474, 6.262], [4.48, 7.297, 11.016], [5.449, 0.636, 6.596], [6.545, 5.991, 6.535], [4.932, 3.293, 13.395], [3.738, 6.014, 6.258], [5.057, 3.62, 8.01], [6.646, 3.739, 10.052], [7.717, 6.801, 5.779], [5.443, 2.107, 5.916], [2.614, 6.814, 5.426], [1.752, 9.341, 5.891], [2.095, 7.245, 10.001], [5.653, 4.68, 9.073], [9.348, 0.839, 7.234], [1.266, 7.563, 7.618], [6.617, 8.71, 10.429], [9.539, 5.99, 7.223], [3.376, 6.123, 7.843], [2.492, 8.528, 12.147], [8.362, 5.77, 10.44], [9.103, 8.836, 6.364], [2.961, 10.085, 11.838], [0.525, 1.738, 9.309], [10.342, 3.314, 7.263], [1.814, 0.591, 11.24], [7.42, 3.39, 11.467], [9.23, 7.217, 6.179], [3.239, 4.28, 11.168], [6.006, 7.535, 11.335], [4.319, 4.825, 10.064], [9.061, 4.814, 9.291], [1.934, 1.825, 10.163], [4.172, 0.146, 9.221], [2.927, 7.17, 11.37], [5.749, 4.214, 16.371], [6.774, 6.189, 10.819], [7.878, 8.816, 14.623], [6.53, 9.299, 13.758], [7.96, 9.428, 8.459], [1.98, 3.389, 10.644], [8.863, 9.94, 10.917], [6.523, 4.466, 5.967], [3.907, 4.44, 5.83], [3.986, 0.092, 6.076], [8.157, 8.841, 9.958], [1.427, 7.761, 6.001], [8.323, 10.082, 7.032], [8.203, 1.961, 11.411], [2.699, 5.647, 11.928], [5.176, 6.732, 6.068], [1.083, 5.178, 8.654], [6.45, 5.825, 8.185], [5.37, 0.556, 8.215], [7.53, 1.872, 19.672], [5.503, 6.964, 15.762], [7.651, 4.36, 21.928], [9.372, 8.43, 19.67], [5.961, 9.705, 18.513], [0.831, 5.902, 18.011], [7.652, 8.141, 23.307], [0.657, 6.895, 21.726], [4.152, 4.366, 21.938], [5.902, 5.477, 22.211], [4.15, 8.144, 23.313], [9.39, 5.893, 20.068], [5.902, 0.233, 22.22], [0.652, 4.365, 21.937], [9.402, 1.595, 23.7], [5.845, 3.0, 19.955], [2.401, 1.6, 23.707], [4.152, 2.896, 23.331], [5.902, 1.597, 23.697], [0.594, 7.16, 19.535], [7.768, 7.124, 19.582], [2.517, 3.021, 19.801], [2.402, 9.292, 23.744], [2.402, 4.045, 23.75], [4.278, 0.369, 18.222], [0.906, 0.598, 17.952], [9.398, 4.041, 23.749], [0.655, 9.619, 21.927], [4.144, 1.647, 21.744], [5.972, 8.257, 19.889], [2.4, 6.85, 23.691], [2.921, 0.155, 16.052], [7.65, 1.643, 21.742], [7.846, 3.436, 18.49], [7.632, 5.683, 14.926], [5.88, 5.725, 20.019], [4.033, 5.858, 17.976], [6.047, 4.407, 18.424], [9.457, 0.845, 19.885], [4.14, 6.895, 21.727], [9.368, 9.977, 18.167], [0.654, 8.142, 23.312], [5.904, 9.288, 23.739], [2.402, 0.238, 22.225], [7.652, 9.615, 21.921], [2.438, 8.266, 19.51], [4.749, 4.738, 14.058], [4.15, 9.62, 21.928], [2.548, 9.682, 17.964], [0.652, 2.896, 23.332], [4.166, 1.823, 19.631], [9.403, 6.845, 23.679], [0.879, 1.786, 19.61], [9.402, 5.476, 22.211], [2.401, 5.482, 22.216], [4.132, 7.096, 19.649], [5.913, 0.479, 20.147], [5.905, 4.042, 23.75], [7.637, 8.592, 17.791], [2.44, 0.451, 20.028], [5.9, 6.848, 23.678], [0.654, 1.647, 21.745], [7.652, 2.894, 23.328], [2.446, 5.764, 20.083], [4.346, 3.088, 17.991], [9.4, 9.286, 23.737], [0.542, 8.665, 17.813], [7.794, 7.229, 16.087], [9.403, 0.232, 22.22], [4.426, 8.426, 17.882], [7.65, 6.889, 21.724], [2.247, 4.462, 18.302], [4.534, 2.251, 14.71], [4.194, 3.356, 16.205], [4.052, 7.161, 16.689], [0.952, 1.123, 15.566], [5.491, 9.851, 14.849], [2.475, 7.796, 16.349], [7.492, 0.558, 18.193], [9.371, 9.823, 14.689], [5.954, 5.399, 15.083], [4.101, 0.394, 14.759], [3.88, 3.188, 12.197], [2.566, 3.943, 16.374], [9.724, 7.077, 16.087], [7.458, 6.009, 17.857], [0.736, 7.97, 16.14], [9.487, 4.51, 17.118], [0.488, 9.206, 14.908], [0.466, 3.316, 18.414], [9.307, 0.1, 16.275]]}, "structure_after_r2SCAN": {"cell_angstrom": [10.5, 10.5, 29.0], "elements": "O O Si Si Si Si O Si O O O Si O O O O O O O O Si Si Si Si O O O O O O O Si O O O O O O Si O Si O O O Si Si Si Si O O Si Si Si O O O Si O O O O O O Si Si Si O O O O O O Hf O O O Hf O Hf O O Hf Hf O Hf O O O O Hf O Hf Hf O O O O O O O O O O O O O O O O Hf O O Hf Hf O Hf O O O O Hf Hf Hf O Hf Hf Hf Hf O O O O O O Hf O O O O Hf Hf O O Hf O Al Al Pb O O O Al Al Al O O O O Al Pb O O O", "tags": "0100001111100111010100100100001000100110110110111110111110110001001100001121112222212221222111221122212121111112122221121212122112112221121121211111111111111111111", "positions_angstrom": [[1.488, 1.186, 7.049], [3.432, 1.628, 9.472], [5.208, 3.607, 6.393], [2.001, 6.512, 8.614], [0.108, 1.765, 7.744], [2.524, 10.424, 6.823], [9.821, 0.662, 13.016], [8.74, 0.59, 11.832], [6.693, 3.009, 12.541], [3.777, 0.354, 13.173], [8.615, 4.654, 11.621], [10.142, 4.735, 8.044], [2.964, 9.984, 8.342], [9.0, 7.333, 10.084], [4.279, 10.012, 10.688], [7.332, 10.606, 12.519], [0.076, 7.246, 5.25], [6.538, 8.098, 12.941], [6.92, 10.474, 6.262], [4.64, 7.362, 11.264], [5.449, 0.636, 6.596], [6.545, 5.991, 6.535], [5.361, 3.513, 13.27], [3.738, 6.014, 6.258], [5.057, 3.62, 8.01], [6.725, 3.786, 9.978], [7.717, 6.801, 5.779], [5.443, 2.107, 5.916], [2.614, 6.814, 5.426], [1.752, 9.341, 5.891], [2.281, 7.258, 9.982], [5.653, 4.68, 9.073], [9.348, 0.839, 7.234], [1.266, 7.563, 7.618], [6.762, 8.742, 10.455], [9.539, 5.99, 7.223], [3.376, 6.123, 7.843], [2.589, 8.632, 12.135], [8.442, 5.797, 10.426], [9.103, 8.836, 6.364], [3.118, 10.172, 11.884], [0.599, 1.788, 9.315], [10.342, 3.314, 7.263], [1.949, 0.689, 11.335], [7.644, 3.367, 11.27], [9.23, 7.217, 6.179], [3.33, 4.376, 11.241], [6.191, 7.601, 11.424], [4.379, 4.904, 10.094], [9.058, 4.804, 9.261], [2.0, 1.88, 10.195], [4.172, 0.146, 9.221], [3.049, 7.253, 11.401], [6.523, 4.577, 16.103], [6.905, 6.234, 10.906], [8.478, 9.131, 14.4], [7.032, 9.493, 13.65], [7.96, 9.428, 8.459], [2.106, 3.421, 10.746], [9.141, 9.92, 10.758], [6.523, 4.466, 5.967], [3.907, 4.44, 5.83], [3.986, 0.092, 6.076], [8.281, 8.837, 9.92], [1.427, 7.761, 6.001], [8.323, 10.082, 7.032], [8.489, 1.998, 11.051], [2.758, 5.741, 11.966], [5.176, 6.732, 6.068], [1.083, 5.178, 8.654], [6.45, 5.825, 8.185], [5.37, 0.556, 8.215], [8.382, 2.343, 19.372], [6.332, 7.304, 15.567], [8.512, 4.936, 21.652], [10.237, 8.944, 19.296], [6.76, 10.192, 18.176], [1.652, 6.396, 17.75], [8.512, 8.717, 23.031], [1.517, 7.471, 21.45], [5.012, 4.942, 21.662], [6.762, 6.053, 21.935], [5.01, 8.72, 23.037], [10.231, 6.446, 19.81], [6.762, 0.809, 21.944], [1.512, 4.941, 21.661], [10.262, 2.172, 23.424], [6.722, 3.527, 19.69], [3.261, 2.176, 23.431], [5.012, 3.472, 23.055], [6.762, 2.174, 23.421], [1.442, 7.667, 19.237], [8.592, 7.631, 19.286], [3.34, 3.526, 19.558], [3.262, 9.869, 23.468], [3.262, 4.621, 23.474], [5.126, 0.94, 17.918], [1.586, 1.104, 17.769], [10.258, 4.617, 23.473], [1.515, 10.195, 21.651], [5.004, 2.223, 21.468], [6.762, 8.789, 19.57], [3.26, 7.426, 23.415], [3.515, 0.452, 15.93], [8.51, 2.219, 21.466], [8.674, 3.857, 18.131], [8.421, 6.029, 14.677], [6.743, 6.263, 19.728], [4.839, 6.361, 17.712], [6.906, 4.891, 18.15], [10.271, 1.362, 19.671], [5.0, 7.471, 21.451], [10.232, 10.466, 17.858], [1.514, 8.719, 23.036], [6.764, 9.864, 23.463], [3.262, 0.814, 21.949], [8.512, 10.191, 21.645], [3.252, 8.805, 19.336], [5.527, 5.017, 13.783], [5.01, 10.196, 21.652], [3.306, 10.322, 17.911], [1.512, 3.472, 23.056], [5.032, 2.367, 19.373], [10.263, 7.422, 23.403], [1.66, 2.346, 19.365], [10.262, 6.052, 21.935], [3.262, 6.059, 21.94], [4.953, 7.618, 19.345], [6.757, 0.995, 19.844], [6.765, 4.618, 23.474], [8.397, 9.003, 17.504], [3.282, 0.992, 19.736], [6.76, 7.424, 23.402], [1.514, 2.224, 21.469], [8.512, 3.47, 23.052], [3.288, 6.298, 19.818], [5.142, 3.652, 17.81], [10.261, 9.862, 23.461], [1.515, 9.144, 17.437], [8.586, 7.575, 15.854], [10.263, 0.808, 21.944], [5.104, 8.935, 17.557], [8.51, 7.465, 21.448], [3.08, 4.97, 18.076], [5.065, 2.528, 14.63], [4.937, 3.758, 16.036], [4.799, 7.613, 16.348], [1.654, 1.377, 15.052], [6.053, 10.134, 14.754], [3.26, 7.853, 15.668], [8.36, 0.986, 17.919], [10.004, 10.105, 14.388], [6.73, 5.747, 14.801], [4.662, 0.658, 14.623], [4.081, 3.42, 12.317], [3.32, 4.348, 16.188], [10.524, 7.595, 15.802], [8.349, 6.419, 17.622], [1.619, 8.392, 15.755], [10.385, 4.961, 16.772], [1.2, 9.631, 14.513], [1.237, 3.882, 18.251], [10.066, 0.45, 15.938]]}, "run_times": ["melt and quench of 2 cells with the learned potential PET-MAD, 64 runs (163 atoms): 2,264 to 5,360 s each on 4 vCPUs (AMD EPYC, Intel Xeon).", "r²SCAN relaxation, 128 runs (163 atoms): 98 to 851 s each on 16 vCPUs (AMD EPYC, Intel Xeon).", "HSE06 single point, 4 runs (163 atoms): 408 to 839 s each on 16 vCPUs (AMD EPYC, Intel Xeon)."]}